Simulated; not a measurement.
{"formula": "SrAu9Zn3", "space_group": "C2/m", "property": "Bader charges", "method": {"name": "r²SCAN, with Bader's analysis of the density", "program": "our DFT code", "known_error": "In our tests on over 100 crystals, our DFT code's and VASP's mean charges of an element differed by 0.01 e in the median, and by about 0.3 e at most, in perchlorates, where our DFT code's match a calculation with all the electrons."}, "notes": ["Sites are numbered by element in the order of the structure's list, and are given only where an element's atoms differ by 0.05 e or more.", "A Bader charge is not an oxidation state: in a salt it's usually smaller, and in an alloy it also counts how the atoms share the space.", "Our own script averages the atoms' charges, and gives any maximum of the density on a bond between two like atoms of a non-metal or metalloid to those atoms.", "Electrons between the atoms, as in an electride, count as an atom's unless the density has a maximum there.", "The values leave out spin–orbit coupling."], "structure": {"cell": {"a": 5.379, "b": 13.373, "c": 6.93, "beta": 108.67}, "sites": [["Sr", "2a", 0, 0, 0], ["Au", "2c", 0, 0, 0.5], ["Au", "8j", 0.0801, 0.3896, 0.2173], ["Au", "8j", 0.1359, 0.1787, 0.3335], ["Zn", "2d", 0, 0.5, 0.5], ["Zn", "4e", 0.25, 0.25, 0]], "relaxed_in": "r²SCAN", "starting_structure": "a calculated one from the Alexandria database"}, "values": {"mean_charges_e": {"Sr": 1.48, "Au": -0.36, "Zn": 0.58}, "charges_of_unlike_sites_e": {"Au1": -0.3, "Au2": -0.41, "Au3": -0.31, "Zn1": 0.61, "Zn2": 0.56}, "mean_basin_volumes_Å3": {"Sr": 17.3, "Au": 20.4, "Zn": 11.7}}, "ground_state": {"method": "r²SCAN", "program": "our DFT code", "energy_above_hull_meV_per_atom": 0, "magnetic_order": "none"}, "run_times": {"this_property": ["Our DFT code, r²SCAN single point with Bader charges (13 atoms, 420 k-points): 22 s on 16 vCPUs (AMD EPYC)."]}}